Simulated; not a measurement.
{"formula": "Ca8AuP5", "space_group": "I-4", "property": "Mössbauer parameters", "of": {"nucleus": "197Au"}, "method": {"name": "r²SCAN", "program": "dft", "known_error": "Those of linear gold(I) were 11 to 38% too small, and those of square-planar gold(III) up to 1.9 mm/s off, most of all where the measured one is near zero."}, "notes": ["Spin–orbit coupling is left out, which can move the gradients at and beside Au. In our tests it moved some heavy elements' by next to nothing, and Bi's in Bi₂Se₃ by over half.", "The line was fitted to shifts from −1.47 to +2.45 mm/s, so one outside that range may be further off.", "The remaining notes are on the crystal's structure and ground state.", "The gap in r²SCAN is typically 20 to 30% too narrow, by our tests.", "With spin–orbit coupling a gap in r²SCAN is usually too narrow, so it needn't be nearer the real one than the gap without."], "values": {"sites": {"Au": {"isomer_shift_mm_per_s": null, "quadrupole_splitting_mm_per_s": -0.32, "Vzz_1e21_V_per_m2": -3.02, "asymmetry": 0, "Vzz_axis": "along c"}}}, "structure": {"cell": {"a": 8.809, "c": 8.7}, "sites": [["Ca", "8g", 0.0695, 0.1911, 0.3175], ["Ca", "8g", 0.0741, 0.3339, 0.9432], ["Au", "2a", 0, 0, 0], ["P", "2c", 0, 0.5, 0.25], ["P", "8g", 0.1355, 0.2524, 0.6304]], "relaxed_in": "r²SCAN", "starting_structure": "a guess, made by putting other elements into another crystal's structure, and relaxing or resizing it with learned potentials"}, "ground_state": {"method": "r²SCAN", "program": "dft", "energy_above_hull_meV_per_atom": 0, "magnetic_order": "none"}, "notes_on_the_results": {"notes": ["The parameters are for atoms at rest. Velocities are for the γ ray of 77.3 keV. The splitting has the sign of eQVzz, for the ground level's tabulated quadrupole moment Q of +547 mb (Stone, IAEA, INDC(NDS)-0833, 2021).", "At Au the isomer shift comes out as +8.86 mm/s.", "By Löwdin's projections in the DFT code, Au's d orbitals hold 9.78 electrons, and dxy + dx²−y² − (dxz + dyz)/2 − dz² is −0.01, with z along the axis of Vzz. These counts move charge from anions to cations, so they compare only between sites with like neighbours, and to about 0.03 electron. A positive imbalance makes Vzz more positive, but uneven p orbitals, which aren't counted, often outweigh it.", "The isomer shift is against a source in Pt, from the density at the nucleus by a straight line that is fitted to the measured shifts of 12 sites. It misses those by nearly a fifth of their range, so the shift isn't given as a value."]}, "run_times": {"this_property": ["r²SCAN single point with electric field gradients (14 atoms, 108 k-points): 29 s on 4 vCPUs (Intel Xeon).", "r²SCAN single point (14 atoms, 108 k-points): 27 s on 4 vCPUs (AMD EPYC).", "Together these used 3.7 vCPU-minutes."]}}